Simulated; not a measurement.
{"formula": "Ba5Sb3H", "space_group": "I4/mcm", "property": "relaxed structure and formation energy", "method": {"name": "r²SCAN+rVV10", "program": "dft"}, "notes": ["A learned potential took the relaxation's first steps, and DFT finished it. No distortion of lower symmetry was looked for, except any that an order of spins or orbitals brings, so the crystal may be unstable against one.", "The values with spin–orbit coupling rest on a further run, with no atom moved. All the others leave it out.", "The hull is built from a list of measured and predicted phases of these elements, in the same method. Most of those were relaxed by a learned potential and then loosely by DFT, which in a few left the potential's cell as it was.", "A label such as Ba1 counts that element's sites, in the structure's order.", "The formation energy is relative to bcc Ba, rhombohedral Sb and H₂ molecules.", "Without spin–orbit coupling, a narrow gap in r²SCAN+rVV10 of a compound of Sb, Te, Hg or Tl can be too wide as well as too narrow.", "With spin–orbit coupling a gap in r²SCAN+rVV10 is usually too narrow, so it needn't be nearer the real one than the gap without."], "structure": {"cell": {"a": 9.401, "c": 15.364}, "sites": [["Ba", "4c", 0, 0, 0], ["Ba", "16l", 0.1544, 0.6544, 0.1429], ["Sb", "4a", 0, 0, 0.25], ["Sb", "8h", 0.3492, 0.8492, 0], ["H", "4b", 0, 0.5, 0.25]], "relaxed_in": "r²SCAN+rVV10", "before_relaxation": {"source": "a calculated one from the Alexandria database", "space_group": "I4/mcm", "cell": {"a": 9.474, "c": 15.633}, "sites": [["Ba", "4c", 0, 0, 0], ["Ba", "16l", 0.1543, 0.6543, 0.1423], ["Sb", "4a", 0, 0, 0.25], ["Sb", "8h", 0.3495, 0.8495, 0], ["H", "4b", 0, 0.5, 0.25]]}}, "values": {"formation_energy_eV_per_atom": -1.215, "energy_above_hull_meV_per_atom": 15, "cohesive_energy_eV_per_atom": 3.64, "band_gap_eV": 0.97, "gap_is_direct": false, "least_direct_gap_eV": 1.17, "density_g_per_cm3": 5.15, "volume_Å3_per_atom": 37.72, "magnetic_order": "none", "formation_energy_with_spin_orbit_eV_per_atom": -1.217, "band_gap_with_spin_orbit_eV": 0.82, "least_direct_gap_with_spin_orbit_eV": 1.05, "dimensions_of_bonding": 3, "is_polar": false, "nearest_neighbours_Å": {"Ba–H": 2.63, "Ba–Sb": 3.39}, "neighbours": {"Ba1": "6 Sb (4 at 3.58 and 2 at 3.84 Å) and 8 Ba at 4.18 Å", "Ba2": "1 H at 2.63 Å, 5 Sb (1 at 3.39, 2 at 3.61 and 2 at 3.92 Å) and 4 Ba (1 at 4.11, 1 at 4.16 and 2 at 4.18 Å)", "Sb1": "10 Ba (2 at 3.84 and 8 at 3.92 Å)", "Sb2": "8 Ba (2 at 3.39, 2 at 3.58 and 4 at 3.61 Å)", "H": "4 Ba at 2.63 Å [HBa₄ tetrahedron, angles 103 to 113°]"}, "lowest_mixture_of_other_formulas": [{"formula": "Ba3Sb2", "space_group": "Pnma", "share_of_atoms": 0.556, "formation_energy_eV_per_atom": -1.299, "structure_is_from": "our own calculations"}, {"formula": "Ba2SbH", "space_group": "P4/nmm", "share_of_atoms": 0.444, "formation_energy_eV_per_atom": -1.122, "structure_is_from": "Alexandria"}], "energy_above_that_mixture_meV_per_atom": 6}, "notes_on_the_results": {"notes": ["The crystal lies 15 meV per atom above another structure of this formula, one from our own calculations in space group P6_3/mcm. That structure has a formation energy of −1.230 eV per atom and 36.7 Å³ per atom, and is listed with 18 atoms in its primitive cell. On its own mesh of k-points, that structure's gap is 0.6 eV in r²SCAN+rVV10 (a full calculation, which looks between those k-points, may find it up to 1 eV narrower, or closed).", "The relaxed crystal is itself among the listed phases, one from Alexandria.", "No moments survive from a start with parallel spins.", "The band gap is indirect, from a point near k = (0, 0, 0.51) to a point near k = (0.34, 0.34, 0). The least direct gap lies at a point near k = (0.3, 0.3, 0). Here k is in the reciprocal axes of the conventional cell."], "on_the_method": {"known_error": "On compounds with a large volume per atom in our tests, it missed measured formation enthalpies by 0.06 eV per atom and volumes by 1.7% on average. Its competing phases and elements may have used any of our builds. Put on one zero, their energies agreed within 0.13 meV per atom in nine of ten, but about one magnetic run in fifty ended in another state."}}, "run_times": {"relaxation_and_ground_state": ["The learned potential PET-MAD, first guess at the structure, which DFT may not use (18 atoms): 29 s on 4 vCPUs (Intel Xeon).", "r²SCAN+rVV10 single point, 2 runs (18 atoms, 16 k-points): 16 s and 26 s (spin-polarised) on 4 vCPUs (Intel Xeon).", "r²SCAN+rVV10 relaxation, 2 runs (18 atoms): 9 s (75 k-points, 2 steps) and 12 s (16 k-points, 6 steps) on 16 vCPUs (Intel Xeon).", "r²SCAN+rVV10 single point with band energies, 3 runs (18 atoms, 32 k-points): from 10 s (bands at 33 k-points) to 18 s (bands at 43 k-points) on 16 vCPUs, summing to 45 s.", "r²SCAN+rVV10+SOC single point with band energies, 2 runs (18 atoms, 16 k-points): 31 s (bands at 11 k-points) and 34 s (with a search for the band edges over many further k-points) on 16 vCPUs (Intel Xeon).", "Together these used 40 vCPU-minutes."]}}